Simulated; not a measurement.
{"material": "amorphous Sc₀.₆Zr₀.₄O₁.₇ on SiGe", "family": "amorphous insulators on silicon, germanium and other cubic channels", "design": {"channel": "SiGe", "host": "Sc", "guest": "Zr", "share": 0.4, "nitrogen": 0}, "what": "one periodic stack of amorphous Sc₀.₆Zr₀.₄O₁.₇ and SiGe(001), with two interfaces", "formula": "Sc26Zr17Ge44O89Si44", "method": "A stack is periodic, with two abrupt interfaces on SiGe(001), and has no native oxide, interlayer, hydrogen or fixed charge. The insulator has just enough extra anions to take the electrons of the faces' cut bonds. The channel is an unstrained, ordered cell of eight atoms, and not a random alloy. The insulator was melted and quenched between the faces by the learned potential PET-MAD, with every mass set to 25 u, under restraints that keep the channel whole, its back bonds free of anions, the anions apart and the film unpolarised. Then r²SCAN relaxed it for up to about eight steps at one k-point, with the channel's inner planes held, and lined up the two sides by the potentials at their atoms. The insulator's edges are medians over 6 cells of the glass alone, which PET-MAD quenched and r²SCAN relaxed. They are from PBE0 with 1/ε∞ of exact exchange, in one snapshot of PET-MAD's zero-point and 300 K vibrations. The channel's edges are HSE06's at r²SCAN's lattice, with the valence edge raised as spin–orbit coupling raises r²SCAN's. The code is our DFT code, but for the channel's lattice and spin–orbit shift and the glass's ε∞, which are VASP's.", "check_against_measurements": {"summary": "This method failed its check, against internal photoemission from one group on 12 channels and photoemission from seven groups on silicon. Between channels, a change in the insulator's conduction edge over the channel's valence edge was 0.68 eV off (root mean square), where 0.5 was allowed and predicting no change gives 0.70. A change of insulator was 0.69 eV off for electrons, against 0.64, and 0.87 for holes, against 0.92. Without silica, both were about twice as far off as predicting no change. Against internal photoemission, the conduction edges of insulators other than silica lay 0.5 eV too low on silicon, on average, and 0.5 eV too high on germanium. Barriers for holes were 0.7 eV too high on average, and Al₂O₃'s and HfO₂'s on silicon 0.9 to 2.3 eV too high. Nine of the alloy channels weren't compared, SiGe among them. The channel's gap, which the barrier for electrons subtracts, is unchecked, as are the density, the permittivity and the bonds.", "properties": {}}, "caveats": ["The potential feels no long-range field, and it sets where the ions near the interface end up, and so the interface's dipole. Melting eight pairs again in r²SCAN moved their mean barriers by up to 0.7 eV, and the standard errors leave that out.", "A stack has a gap if r²SCAN gives it over 0.3 eV at its one k-point. The others are averaged in, and the mean is unsound if they are the majority.", "By our own rule, a cell is partly crystallised if its cations' strongest Bragg peak is over half a perfect crystal's. Glassy ones have 0.15 to 0.4 of it, and some lie between.", "The hybrid's gaps of these glasses can miss those of real films by about 2 eV either way. Silica's is 9.9 eV against a measured 8.9 (Afanas'ev and Stesmans, 2000)."], "this_stack": {"electron_barrier_ev": 1.702, "hole_barrier_ev": 3.053, "r2scan_gap_at_one_k_point_ev": 0.818}, "mean_of_all_stacks": {"electron_barrier_ev": 1.908, "hole_barrier_ev": 2.847, "percent_with_a_gap": 100.0}, "partly_crystallised": false, "strongest_bragg_peak_of_the_cations": 0.289, "mean_atom_of_the_channel_faces": {"bonds_to_insulator_anions": 2.0, "bonds_to_insulator_cations": 0.0, "bonds_along_the_face": 0.0, "share_with_under_four_bonds": 0.062}, "largest_force_left_ev_angstrom": 0.078, "quench_ps": 13.8, "structure_from_learned_potential": {"lattice_angstrom": [[11.106, 0.0, 0.0], [0.0, 11.106, 0.0], [0.0, 0.0, 30.638]], "sites_fractional": [["Si", 0.0461, 0.0281, 0.4613], ["Ge", 0.2246, 0.2677, 0.4525], ["Si", 0.0016, 0.5279, 0.4517], ["Ge", 0.2322, 0.7261, 0.4563], ["Si", 0.5043, 0.0244, 0.4603], ["Ge", 0.7168, 0.2384, 0.4588], ["Si", 0.5239, 0.5227, 0.4473], ["Ge", 0.7236, 0.7392, 0.4464], ["Si", 0.1066, 0.3888, 0.4053], ["Ge", 0.3761, 0.1388, 0.4125], ["Si", 0.1293, 0.8837, 0.4114], ["Ge", 0.3727, 0.6233, 0.4064], ["Si", 0.621, 0.3743, 0.4055], ["Ge", 0.8814, 0.1222, 0.4174], ["Si", 0.604, 0.8865, 0.4097], ["Ge", 0.8729, 0.632, 0.4036], ["Si", 0.9947, 0.248, 0.3645], ["Ge", 0.2538, 0.0061, 0.3649], ["Si", 0.0075, 0.7569, 0.3635], ["Ge", 0.2451, 0.4988, 0.3613], ["Si", 0.5001, 0.2493, 0.3625], ["Ge", 0.7477, 0.0024, 0.3666], ["Si", 0.4986, 0.7524, 0.3628], ["Ge", 0.7486, 0.4989, 0.3613], ["Si", 0.1223, 0.125, 0.3172], ["Ge", 0.3778, 0.375, 0.3172], ["Si", 0.1223, 0.625, 0.3172], ["Ge", 0.3778, 0.875, 0.3172], ["Si", 0.6223, 0.125, 0.3172], ["Ge", 0.8778, 0.375, 0.3172], ["Si", 0.6223, 0.625, 0.3172], ["Ge", 0.8778, 0.875, 0.3172], ["Si", 0.0027, 0.0, 0.2719], ["Ge", 0.2472, 0.25, 0.2719], ["Si", 0.0027, 0.5, 0.2719], ["Ge", 0.2472, 0.75, 0.2719], ["Si", 0.5027, 0.0, 0.2719], ["Ge", 0.7472, 0.25, 0.2719], ["Si", 0.5027, 0.5, 0.2719], ["Ge", 0.7472, 0.75, 0.2719], ["Si", 0.1223, 0.375, 0.2266], ["Ge", 0.3778, 0.125, 0.2266], ["Si", 0.1223, 0.875, 0.2266], ["Ge", 0.3778, 0.625, 0.2266], ["Si", 0.6223, 0.375, 0.2266], ["Ge", 0.8778, 0.125, 0.2266], ["Si", 0.6223, 0.875, 0.2266], ["Ge", 0.8778, 0.625, 0.2266], ["Si", 0.0027, 0.25, 0.1812], ["Ge", 0.2472, 0.0, 0.1812], ["Si", 0.0027, 0.75, 0.1812], ["Ge", 0.2472, 0.5, 0.1812], ["Si", 0.5027, 0.25, 0.1812], ["Ge", 0.7472, 0.0, 0.1812], ["Si", 0.5027, 0.75, 0.1812], ["Ge", 0.7472, 0.5, 0.1812], ["Si", 0.1223, 0.125, 0.1359], ["Ge", 0.3778, 0.375, 0.1359], ["Si", 0.1223, 0.625, 0.1359], ["Ge", 0.3778, 0.875, 0.1359], ["Si", 0.6223, 0.125, 0.1359], ["Ge", 0.8778, 0.375, 0.1359], ["Si", 0.6223, 0.625, 0.1359], ["Ge", 0.8778, 0.875, 0.1359], ["Si", 0.0077, 0.992, 0.0867], ["Ge", 0.2448, 0.257, 0.0909], ["Si", 0.0015, 0.5028, 0.09], ["Ge", 0.2544, 0.7459, 0.0876], ["Si", 0.5042, 0.9995, 0.0912], ["Ge", 0.7544, 0.2462, 0.09], ["Si", 0.5062, 0.4971, 0.0887], ["Ge", 0.7547, 0.7455, 0.0913], ["Si", 0.1231, 0.3811, 0.0435], ["Ge", 0.3916, 0.1428, 0.0501], ["Si", 0.1388, 0.8689, 0.0375], ["Ge", 0.3865, 0.6207, 0.0404], ["Si", 0.6395, 0.3784, 0.0443], ["Ge", 0.8898, 0.1285, 0.0427], ["Si", 0.6271, 0.8721, 0.0478], ["Ge", 0.911, 0.6552, 0.0451], ["Si", 0.0351, 0.2318, 0.9962], ["Ge", 0.2575, 0.0343, 0.0034], ["Si", 0.1213, 0.7604, 0.9685], ["Ge", 0.2476, 0.5001, 0.9914], ["Si", 0.5317, 0.2371, 0.0013], ["Ge", 0.7365, 0.0154, 0.002], ["Si", 0.5457, 0.7245, 0.0003], ["Ge", 0.768, 0.5281, 0.0049], ["O", 0.1309, 0.6125, 0.972], ["O", 0.9782, 0.2782, 0.9514], ["O", 0.0589, 0.6236, 0.7374], ["O", 0.493, 0.504, 0.7423], ["O", 0.6105, 0.1188, 0.4763], ["O", 0.6777, 0.5197, 0.569], ["O", 0.7548, 0.312, 0.669], ["Sc", 0.7303, 0.9432, 0.6876], ["Sc", 0.4423, 0.6375, 0.8303], ["O", 0.2929, 0.4825, 0.6697], ["Sc", 0.7583, 0.147, 0.8426], ["O", 0.3612, 0.745, 0.7031], ["Sc", 0.5568, 0.1487, 0.6295], ["O", 0.7233, 0.044, 0.7766], ["O", 0.708, 0.5857, 0.7199], ["O", 0.4376, 0.5173, 0.5715], ["Sc", 0.4651, 0.1434, 0.722], ["O", 0.5788, 0.7997, 0.556], ["O", 0.6484, 0.6274, 0.9875], ["Zr", 0.637, 0.4331, 0.6923], ["Zr", 0.5588, 0.3717, 0.8052], ["Sc", 0.0639, 0.9663, 0.5845], ["Zr", 0.4099, 0.898, 0.5639], ["Zr", 0.8786, 0.6579, 0.7306], ["O", 0.9291, 0.7379, 0.7988], ["O", 0.0278, 0.8924, 0.6451], ["O", 0.6088, 0.8417, 0.7196], ["Zr", 0.5224, 0.6813, 0.7162], ["O", 0.5291, 0.0141, 0.5849], ["O", 0.4631, 0.7529, 0.7798], ["O", 0.4676, 0.4581, 0.4907], ["O", 0.7044, 0.8452, 0.6342], ["O", 0.6064, 0.5421, 0.829], ["O", 0.2438, 0.3663, 0.4966], ["Sc", 0.7767, 0.6284, 0.8305], ["Zr", 0.5748, 0.3987, 0.5417], ["Sc", 0.3003, 0.8479, 0.7611], ["Zr", 0.8859, 0.8854, 0.9046], ["Sc", 0.0909, 0.2693, 0.7228], ["O", 0.2481, 0.1989, 0.852], ["O", 0.9283, 0.2115, 0.8508], ["O", 0.8632, 0.0801, 0.6875], ["O", 0.44, 0.0133, 0.7703], ["O", 0.8823, 0.8895, 0.5694], ["O", 0.8746, 0.5275, 0.7842], ["Sc", 0.1091, 0.5388, 0.6835], ["Sc", 0.5458, 0.6549, 0.5969], ["O", 0.9113, 0.3459, 0.5893], ["Sc", 0.2598, 0.8068, 0.6517], ["O", 0.826, 0.7187, 0.8875], ["O", 0.3762, 0.47, 0.8252], ["O", 0.6251, 0.6181, 0.4645], ["O", 0.9872, 0.7739, 0.9472], ["Sc", 0.5903, 0.8973, 0.7804], ["Zr", 0.7037, 0.9206, 0.5782], ["Sc", 0.085, 0.0859, 0.8293], ["O", 0.7372, 0.1022, 0.6047], ["O", 0.8674, 0.8485, 0.7221], ["O", 0.3692, 0.7642, 0.8695], ["O", 0.2643, 0.2464, 0.6136], ["O", 0.0771, 0.6704, 0.8702], ["O", 0.5291, 0.2298, 0.8481], ["O", 0.2189, 0.8147, 0.9332], ["O", 0.3465, 0.0191, 0.9567], ["Zr", 0.3865, 0.1014, 0.8287], ["O", 0.2019, 0.9115, 0.7096], ["Sc", 0.8521, 0.3364, 0.9128], ["O", 0.9183, 0.6329, 0.5647], ["O", 0.6073, 0.3029, 0.742], ["O", 0.4737, 0.0187, 0.8786], ["Zr", 0.9284, 0.3576, 0.8068], ["O", 0.2105, 0.4551, 0.5807], ["Sc", 0.2512, 0.1077, 0.6539], ["O", 0.2986, 0.6981, 0.5077], ["Zr", 0.0243, 0.9662, 0.7084], ["Zr", 0.3642, 0.3965, 0.6174], ["Sc", 0.7601, 0.1928, 0.7331], ["O", 0.9127, 0.292, 0.7442], ["O", 0.138, 0.133, 0.9855], ["O", 0.1504, 0.6721, 0.6434], ["O", 0.0883, 0.448, 0.8279], ["O", 0.4308, 0.9599, 0.4993], ["O", 0.0478, 0.9398, 0.8739], ["Zr", 0.9619, 0.7706, 0.5241], ["Zr", 0.3554, 0.3919, 0.7213], ["O", 0.6188, 0.1228, 0.9822], ["Zr", 0.2339, 0.3522, 0.8153], ["O", 0.8129, 0.9751, 0.8541], ["O", 0.399, 0.7629, 0.6086], ["O", 0.508, 0.7915, 0.9563], ["O", 0.0632, 0.3652, 0.6643], ["Sc", 0.2929, 0.5176, 0.5267], ["O", 0.1009, 0.2348, 0.789], ["O", 0.0066, 0.9991, 0.776], ["O", 0.8005, 0.7905, 0.4927], ["O", 0.4794, 0.2837, 0.9551], ["O", 0.7925, 0.9615, 0.9517], ["O", 0.0848, 0.6427, 0.4727], ["O", 0.9331, 0.4652, 0.4913], ["O", 0.0255, 0.1417, 0.6028], ["O", 0.2918, 0.2228, 0.7073], ["Sc", 0.5504, 0.169, 0.9134], ["O", 0.2456, 0.9704, 0.8215], ["O", 0.2554, 0.9627, 0.6031], ["O", 0.6294, 0.1009, 0.6926], ["O", 0.878, 0.4739, 0.8695], ["O", 0.7203, 0.2139, 0.9023], ["O", 0.2131, 0.7328, 0.8009], ["O", 0.5498, 0.5785, 0.6574], ["Sc", 0.8507, 0.4705, 0.5493], ["O", 0.0272, 0.953, 0.5057], ["Zr", 0.8671, 0.1988, 0.6315], ["Sc", 0.0661, 0.6196, 0.8036], ["Sc", 0.0962, 0.3235, 0.6016], ["O", 0.0948, 0.7936, 0.5667], ["O", 0.9293, 0.6138, 0.6691], ["Sc", 0.8572, 0.9006, 0.7944], ["Zr", 0.1853, 0.8117, 0.8627], ["O", 0.4833, 0.3317, 0.6699], ["O", 0.4219, 0.0716, 0.664], ["O", 0.7053, 0.784, 0.8043], ["O", 0.1305, 0.1439, 0.472], ["O", 0.1953, 0.4201, 0.7484], ["O", 0.3962, 0.2681, 0.7803], ["O", 0.8337, 0.4877, 0.9532], ["Sc", 0.4011, 0.8832, 0.9213], ["Sc", 0.9901, 0.7225, 0.6208], ["O", 0.092, 0.1201, 0.6883], ["Sc", 0.946, 0.6045, 0.9134], ["O", 0.5106, 0.2883, 0.5861], ["O", 0.7397, 0.307, 0.8093], ["O", 0.7167, 0.3258, 0.5092]]}, "structure_after_r2scan": {"lattice_angstrom": [[11.106, 0.0, 0.0], [0.0, 11.106, 0.0], [0.0, 0.0, 30.638]], "sites_fractional": [["Si", 0.0344, 0.0188, 0.4604], ["Ge", 0.2185, 0.2515, 0.4532], ["Si", 0.0126, 0.5084, 0.4543], ["Ge", 0.2341, 0.722, 0.4575], ["Si", 0.4991, 0.0177, 0.4573], ["Ge", 0.7069, 0.2325, 0.457], ["Si", 0.5206, 0.5196, 0.4464], ["Ge", 0.7089, 0.7432, 0.4505], ["Si", 0.1073, 0.376, 0.4049], ["Ge", 0.3728, 0.1363, 0.4119], ["Si", 0.1242, 0.8771, 0.4119], ["Ge", 0.3733, 0.625, 0.4064], ["Si", 0.6188, 0.3723, 0.405], ["Ge", 0.8761, 0.1209, 0.4176], ["Si", 0.6024, 0.8839, 0.4073], ["Ge", 0.8795, 0.6365, 0.4125], ["Si", 0.9915, 0.2435, 0.3635], ["Ge", 0.2512, 0.0017, 0.3649], ["Si", 0.004, 0.7536, 0.3641], ["Ge", 0.2437, 0.4963, 0.362], ["Si", 0.4976, 0.2483, 0.3617], ["Ge", 0.747, 0.0007, 0.3656], ["Si", 0.4972, 0.7506, 0.3614], ["Ge", 0.7528, 0.5022, 0.3643], ["Si", 0.1223, 0.125, 0.3172], ["Ge", 0.3778, 0.375, 0.3172], ["Si", 0.1223, 0.625, 0.3172], ["Ge", 0.3778, 0.875, 0.3172], ["Si", 0.6223, 0.125, 0.3172], ["Ge", 0.8778, 0.375, 0.3172], ["Si", 0.6223, 0.625, 0.3172], ["Ge", 0.8778, 0.875, 0.3172], ["Si", 0.0027, 0.0, 0.2719], ["Ge", 0.2472, 0.25, 0.2719], ["Si", 0.0027, 0.5, 0.2719], ["Ge", 0.2472, 0.75, 0.2719], ["Si", 0.5027, 0.0, 0.2719], ["Ge", 0.7472, 0.25, 0.2719], ["Si", 0.5027, 0.5, 0.2719], ["Ge", 0.7472, 0.75, 0.2719], ["Si", 0.1223, 0.375, 0.2266], ["Ge", 0.3778, 0.125, 0.2266], ["Si", 0.1223, 0.875, 0.2266], ["Ge", 0.3778, 0.625, 0.2266], ["Si", 0.6223, 0.375, 0.2266], ["Ge", 0.8778, 0.125, 0.2266], ["Si", 0.6223, 0.875, 0.2266], ["Ge", 0.8778, 0.625, 0.2266], ["Si", 0.0027, 0.25, 0.1812], ["Ge", 0.2472, 0.0, 0.1812], ["Si", 0.0027, 0.75, 0.1812], ["Ge", 0.2472, 0.5, 0.1812], ["Si", 0.5027, 0.25, 0.1812], ["Ge", 0.7472, 0.0, 0.1812], ["Si", 0.5027, 0.75, 0.1812], ["Ge", 0.7472, 0.5, 0.1812], ["Si", 0.1223, 0.125, 0.1359], ["Ge", 0.3778, 0.375, 0.1359], ["Si", 0.1223, 0.625, 0.1359], ["Ge", 0.3778, 0.875, 0.1359], ["Si", 0.6223, 0.125, 0.1359], ["Ge", 0.8778, 0.375, 0.1359], ["Si", 0.6223, 0.625, 0.1359], ["Ge", 0.8778, 0.875, 0.1359], ["Si", 0.0063, 0.9922, 0.0865], ["Ge", 0.2451, 0.2545, 0.0912], ["Si", 0.9953, 0.507, 0.0898], ["Ge", 0.2475, 0.7509, 0.0872], ["Si", 0.5024, 0.9996, 0.0911], ["Ge", 0.753, 0.2471, 0.0897], ["Si", 0.5083, 0.4938, 0.0899], ["Ge", 0.7537, 0.7449, 0.091], ["Si", 0.109, 0.3691, 0.0448], ["Ge", 0.3883, 0.1394, 0.0489], ["Si", 0.1338, 0.8736, 0.0348], ["Ge", 0.3975, 0.6298, 0.044], ["Si", 0.6367, 0.3766, 0.0429], ["Ge", 0.8852, 0.1245, 0.0423], ["Si", 0.626, 0.872, 0.0476], ["Ge", 0.9066, 0.6563, 0.0422], ["Si", 0.0248, 0.2236, 0.9938], ["Ge", 0.258, 0.035, 0.9997], ["Si", 0.1054, 0.7596, 0.9678], ["Ge", 0.227, 0.5266, 0.0137], ["Si", 0.5283, 0.2335, 0.0014], ["Ge", 0.7324, 0.0117, 0.0011], ["Si", 0.5463, 0.7302, 0.9986], ["Ge", 0.762, 0.525, 0.0043], ["O", 0.1403, 0.6156, 0.9772], ["O", 0.9577, 0.2659, 0.9503], ["O", 0.0296, 0.5986, 0.7343], ["O", 0.4646, 0.4715, 0.7405], ["O", 0.6041, 0.112, 0.4754], ["O", 0.6514, 0.496, 0.5681], ["O", 0.7251, 0.2771, 0.6638], ["Sc", 0.7001, 0.9049, 0.6761], ["Sc", 0.4106, 0.614, 0.8266], ["O", 0.2643, 0.457, 0.6674], ["Sc", 0.7249, 0.1306, 0.8426], ["O", 0.3331, 0.7187, 0.6998], ["Sc", 0.5254, 0.1103, 0.6205], ["O", 0.6938, 0.0185, 0.7732], ["O", 0.6809, 0.5521, 0.7165], ["O", 0.4094, 0.4955, 0.5692], ["Sc", 0.4376, 0.1158, 0.7148], ["O", 0.5402, 0.7627, 0.5482], ["O", 0.6435, 0.6279, 0.9864], ["Zr", 0.6092, 0.3992, 0.689], ["Zr", 0.5301, 0.3507, 0.8013], ["Sc", 0.042, 0.9449, 0.5808], ["Zr", 0.3772, 0.8551, 0.5543], ["Zr", 0.8488, 0.6317, 0.7265], ["O", 0.899, 0.7148, 0.7955], ["O", 0.0046, 0.8658, 0.6413], ["O", 0.585, 0.8069, 0.7128], ["Zr", 0.4922, 0.6484, 0.7128], ["O", 0.5024, 0.9774, 0.5777], ["O", 0.4366, 0.7283, 0.7756], ["O", 0.4545, 0.4562, 0.4879], ["O", 0.6651, 0.8009, 0.6228], ["O", 0.5747, 0.5226, 0.8251], ["O", 0.2431, 0.3427, 0.4993], ["Sc", 0.7466, 0.6092, 0.8275], ["Zr", 0.5468, 0.3809, 0.5394], ["Sc", 0.2744, 0.8229, 0.7567], ["Zr", 0.8668, 0.8709, 0.902], ["Sc", 0.0562, 0.2438, 0.7202], ["O", 0.2227, 0.171, 0.8469], ["O", 0.89, 0.205, 0.853], ["O", 0.8323, 0.046, 0.681], ["O", 0.4137, 0.9884, 0.7649], ["O", 0.8588, 0.8687, 0.571], ["O", 0.8448, 0.5052, 0.7813], ["Sc", 0.0826, 0.5168, 0.6798], ["Sc", 0.5252, 0.6351, 0.5959], ["O", 0.8823, 0.3208, 0.5859], ["Sc", 0.2334, 0.7841, 0.6477], ["O", 0.801, 0.7065, 0.8843], ["O", 0.3421, 0.4466, 0.8226], ["O", 0.6242, 0.6108, 0.4654], ["O", 0.9733, 0.7544, 0.9444], ["Sc", 0.5636, 0.8727, 0.7727], ["Zr", 0.669, 0.8864, 0.5663], ["Sc", 0.0676, 0.0545, 0.8237], ["O", 0.7086, 0.066, 0.5991], ["O", 0.8362, 0.8213, 0.7169], ["O", 0.346, 0.7417, 0.8679], ["O", 0.2338, 0.2273, 0.6112], ["O", 0.0547, 0.6492, 0.8676], ["O", 0.4982, 0.2108, 0.8467], ["O", 0.2, 0.8118, 0.9309], ["O", 0.3468, 0.0202, 0.9516], ["Zr", 0.3656, 0.0817, 0.8233], ["O", 0.1734, 0.886, 0.706], ["Sc", 0.8272, 0.3153, 0.9099], ["O", 0.8812, 0.617, 0.5588], ["O", 0.5853, 0.2699, 0.7385], ["O", 0.4511, 0.9977, 0.8733], ["Zr", 0.894, 0.3359, 0.8044], ["O", 0.1805, 0.4375, 0.5786], ["Sc", 0.2169, 0.0847, 0.6495], ["O", 0.2938, 0.7202, 0.5116], ["Zr", 0.9941, 0.9374, 0.704], ["Zr", 0.3377, 0.3748, 0.6145], ["Sc", 0.7314, 0.1546, 0.7264], ["O", 0.8766, 0.26, 0.7425], ["O", 0.1375, 0.1364, 0.9828], ["O", 0.1229, 0.6491, 0.6388], ["O", 0.0569, 0.4255, 0.825], ["O", 0.423, 0.9472, 0.4937], ["O", 0.0277, 0.9184, 0.8702], ["Zr", 0.9223, 0.7632, 0.5225], ["Zr", 0.3244, 0.3614, 0.7182], ["O", 0.6119, 0.1171, 0.9836], ["Zr", 0.2013, 0.3285, 0.812], ["O", 0.7936, 0.96, 0.8514], ["O", 0.3735, 0.7387, 0.606], ["O", 0.4927, 0.7882, 0.9553], ["O", 0.0349, 0.3431, 0.6622], ["Sc", 0.2594, 0.5035, 0.5253], ["O", 0.0648, 0.2113, 0.7874], ["O", 0.9797, 0.9714, 0.7721], ["O", 0.7457, 0.8135, 0.5019], ["O", 0.4668, 0.276, 0.9561], ["O", 0.7855, 0.9544, 0.9506], ["O", 0.1257, 0.5934, 0.4753], ["O", 0.9397, 0.445, 0.493], ["O", 0.0019, 0.1184, 0.6006], ["O", 0.26, 0.1927, 0.7048], ["Sc", 0.5142, 0.1522, 0.9129], ["O", 0.2216, 0.9447, 0.8165], ["O", 0.2238, 0.9364, 0.5991], ["O", 0.5983, 0.0617, 0.686], ["O", 0.8458, 0.4595, 0.8672], ["O", 0.6872, 0.1966, 0.902], ["O", 0.1894, 0.707, 0.798], ["O", 0.518, 0.546, 0.6551], ["Sc", 0.8249, 0.4462, 0.5447], ["O", 0.9999, 0.942, 0.5036], ["Zr", 0.8353, 0.1676, 0.6253], ["Sc", 0.0376, 0.5978, 0.8006], ["Sc", 0.0665, 0.303, 0.599], ["O", 0.063, 0.77, 0.5609], ["O", 0.9015, 0.5915, 0.665], ["Sc", 0.827, 0.8798, 0.7913], ["Zr", 0.1648, 0.7882, 0.8594], ["O", 0.4511, 0.303, 0.6686], ["O", 0.3884, 0.0463, 0.6575], ["O", 0.6758, 0.765, 0.8017], ["O", 0.1267, 0.1267, 0.4737], ["O", 0.1647, 0.3917, 0.746], ["O", 0.3701, 0.2432, 0.7769], ["O", 0.8197, 0.4762, 0.9521], ["Sc", 0.3819, 0.8698, 0.9176], ["Sc", 0.9614, 0.6988, 0.616], ["O", 0.059, 0.0945, 0.6861], ["Sc", 0.9151, 0.588, 0.909], ["O", 0.4838, 0.2656, 0.5836], ["O", 0.7058, 0.292, 0.81], ["O", 0.7022, 0.3207, 0.5077]]}, "definitions": "The barrier for holes is the channel's valence edge less the insulator's, and that for electrons is the insulator's conduction edge less the channel's. By our own rule, the glass's valence edge passes over one filled level for every 20 anions, which in oxides usually puts it 0.2 to 0.7 eV under the highest, and with nitrogen can put it further. Its conduction edge passes over up to as many empty levels that are spread over fewer than ten atoms.", "run_times": ["r²SCAN and HSE06 on the channel's crystal in our DFT code (8 atoms): 40 s on 16 vCPUs (AMD EPYC).", "melt, quench and vibrations of the glass with PET-MAD, 6 runs (108 atoms): 1,836 to 2,384 s each on 4 vCPUs (AMD EPYC).", "r²SCAN relaxation of the glass in our DFT code, 6 runs (108 atoms): 117 to 609 s each on 16 vCPUs (AMD EPYC, Intel Xeon).", "levels of the glass in our DFT code, once with HSE06 and twice with dielectric-dependent PBE0, 6 runs (108 atoms): 247 to 283 s each on 16 vCPUs (AMD EPYC).", "melt and quench of the insulator on the channel with PET-MAD, 10 runs (220 atoms): 506 to 2,006 s each on 16 vCPUs (AMD EPYC, Intel Xeon).", "r²SCAN relaxation of the stack in our DFT code, 10 runs (220 atoms): 151 to 475 s each on 16 vCPUs (AMD EPYC, Intel Xeon)."]}